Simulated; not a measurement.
{"formula": "PtRhTe4", "space_group": "P2/m", "property": "plasma frequency and Fermi velocity", "method": {"name": "r²SCAN+rVV10", "program": "The DFT code and BoltzTraP2 26.3.1", "known_error": "In our tests on 28 metals, its plasma frequencies missed the measured ones by 13% in the median and were mostly too high, most of all in the magnets Fe and FeSn, at 1.7 and 2.6 times the measured."}, "notes": ["BoltzTraP2 interpolated the bands from 2820 irreducible k-points. The sums over the Fermi surface are at 300 K, without spin–orbit coupling. The plasma frequency is Drude's, unscreened. All electrons are taken to have one mean free path λ, which isn't calculated. Correlations that make electrons heavier are left out."], "structure": {"cell": {"a": 5.298, "b": 3.998, "c": 6.935, "beta": 90.03}, "sites": [["Pt", "1a", 0, 0, 0], ["Rh", "1f", 0, 0.5, 0.5], ["Te", "2m", 0.2531, 0, 0.6621], ["Te", "2n", 0.2533, 0.5, 0.172]], "relaxed_in": "r²SCAN+rVV10", "starting_structure": "a calculated one from the Alexandria database"}, "values": {"plasma_frequency_eV": 4.36, "rms_fermi_velocity_1e5_m_per_s": 8.19, "resistivity_times_mean_free_path_1e-16_ohm_m2": 22.9, "lowest_plasma_frequency_eV": 3.5, "highest_plasma_frequency_eV": 4.81, "resistivity_times_mean_free_path_along_best_axis_1e-16_ohm_m2": 19.2, "resistivity_times_mean_free_path_along_worst_axis_1e-16_ohm_m2": 34.6}, "ground_state": {"method": "r²SCAN+rVV10", "program": "dft", "energy_above_hull_meV_per_atom": 2, "magnetic_order": "none"}, "notes_on_the_results": {"notes": ["The plasma frequency is 4.81 eV along b, 4.66 along c and 3.50 along a, with a root mean square of 4.36. On their own k-mesh, these sums have 0.27 states per eV and atom at the Fermi level.", "The resistivity times λ is 19.2 × 10⁻¹⁶ Ω m² along b, 20.0 along c and 34.6 along a, with a harmonic mean of 22.9."]}, "run_times": {"this_property": ["r²SCAN+rVV10 single point with band energies, 8 runs (6 atoms, 280 k-points): from 8 s (bands at 140 k-points) to 20 s (bands at 1,410 k-points) on 16 vCPUs (AMD EPYC), summing to 1.7 min.", "BoltzTraP2, band interpolation and Boltzmann transport, 4 runs (6 atoms, 3 bands): from 7 s (371 irreducible k-points) to 48 s (2,820 irreducible k-points) on 4 vCPUs (AMD EPYC), summing to 75 s.", "Together these used 32 vCPU-minutes."]}}